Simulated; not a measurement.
{"subject": "Segregation of Ti in place of Al to the coincidence interface of NiAl(110) with N-terminated wurtzite AlN(000-1)", "series": ["Guests in place of Al at the coincidence interface of NiAl(110) with N-terminated wurtzite AlN(000-1), in which the guest changes", "Ti in place of Al at the interfaces of NiAl (CsCl type), in which the other material or the faces that meet changes"], "method": "Plane-wave PAW r²SCAN, at a cutoff of 510 eV, with no spin–orbit coupling, zero-point energy or entropy. The periodic cell has 196 sites and one guest for every 0.93 nm² of the interface, 8.1 Å from its images. Its size is fixed, and its second interface, whose atoms are held, is 14.2 Å away across the NiAl. The learned potential PET-MAD proposed forms at the interface from 71 starts. r²SCAN relaxed 6 of those forms, mostly the likeliest to be lowest. The perfect crystal, in a cell of 128 sites, was searched likewise. Throughout, the perfect crystal included, the guest replaces one Al atom. It may prefer another sort of site, which isn't compared here. A guest beside a vacancy wasn't tried, and a large one may lie lower there. Nor was it tried on the sites of the AlN or inside that, where it may lie lower. Relaxations ran to 0.015 eV/Å, looser than the program's default, on 4 k-points with a Gaussian smearing of 0.25 eV. Each energy is a single point on 26 k-points, at a smearing of 0.15 eV, with a search for lower electronic states, extrapolated to no smearing. In those the program solves a few k-points and interpolates to the rest, which isn't its default, and the search's trials take a coarser mesh. The other cells' meshes are about as dense. The other methods are such single points on r²SCAN's lowest structures, scaled to their own volume of NiAl: PBEsol (480 eV, lengths × 0.9993) and RPBE (480 eV, lengths × 1.0186). Neighbours are an element's atoms up to 1.25 times as far as its nearest. A segregation energy is a form's energy less that of the guest's lowest form in the perfect crystal, so a negative one means that the interface binds it. Whether the guest would dissolve or precipitate isn't tested.", "known_errors": "In our tests on 6 cases at interfaces, twice the area moved the lowest segregation energy by 0.04 eV on average (8% of the mean size, and at most 0.11 eV), and the change in the work of separation by 0.07 eV on average (8% of the mean size, and at most 0.18 eV). Harder searches on other potentials found a form over 0.05 eV lower, in the bulk or at the interface, in none of 20 random cases, and on the faces in 4 of 20. None of those tests had a compound wire or SiO2. ", "lab_check": "Too few measurements could be compared to pass or fail our segregation energies at interfaces. Against the only one, a loosely measured enthalpy at Al's interface with Al₂O₃, r²SCAN bound the guest too weakly, by 57% of the measured size.", "clean_interface": {"method": "r²SCAN", "surface_cells_of_wire_and_partner": [8, 11], "angle_between_their_shortest_lattice_vectors_deg": 12.4, "wire_strain_percent": 0, "partner_principal_strains_percent": [3.7, -2.7], "wire_thickness_A": 14.2, "partner_thickness_A": 10.3, "wire_atoms_in_a_full_layer": 16, "wire_atoms_added_at_the_interface": -4, "wires_outer_layers": [{"atoms": 12, "spacing_from_the_partners_first_layer_A": 1.84}], "pairs_across_the_interface": {"Al-Al": {"shortest_A": 2.65, "within_2.9_A": {"pairs_per_nm2": 6.5, "mean_A": 2.77}}, "Al-N": {"shortest_A": 1.88, "within_2.3_A": {"pairs_per_nm2": 7.5, "mean_A": 1.94}}, "Ni-Al": {"shortest_A": 2.72, "within_2.94_A": {"pairs_per_nm2": 5.4, "mean_A": 2.83}}, "Ni-N": {"shortest_A": 1.98, "within_2.34_A": {"pairs_per_nm2": 5.4, "mean_A": 2.03}}}, "work_of_separation_J_m2": 3.96, "parted_face": "The faces keep the interface's own arrangement or number of atoms, so they aren't both perfect.", "work_of_adhesion_against_a_perfect_face_J_m2": 3.44, "work_of_parting_one_layer_within_the_wire_J_m2": 3.42, "found_by": "learned potentials' searches over translations and the number of the wire's formula units, with the lowest forms relaxed in r²SCAN. The orientation and termination were chosen, and the interface was kept sharp.", "antisites": "The clean interface already has Ni on a site of the crystal's Al (2.8 Å from the plane). Sites here are named by their atoms in the clean cell. So a guest or vacancy in such an atom's place is really on the other sublattice, and its binding includes that antisite's removal, while the other element in its place restores the crystal's order."}, "in_the_perfect_crystal": [{"form": "in place of Al", "r²SCAN": {"site_without_the_guest": {"neighbours": "8 Ni at a mean 2.48 Å and 6 Al at a mean 2.86 Å", "Voronoi_volume_A3": 11.7}, "guest_to_neighbours_A": {"Ni": [2.49, 2.49, 2.49, 2.49, 2.49, 2.49, 2.49, 2.49], "Al": [2.88, 2.88, 2.88, 2.88, 2.88, 2.88]}, "guest_Voronoi_volume_A3": 11.9, "largest_move_of_the_host_A": 0.02, "guest_Bader_charge_e": 1.41}}], "at_the_interface": [{"form": "in place of Al, 0.7 Å from the plane (the tightest site)", "such_places_per_nm2": 1.08, "r²SCAN": {"site_without_the_guest": {"neighbours": "2 N at a mean 2.22 Å, 6 Ni at a mean 2.49 Å and 5 Al at a mean 2.96 Å", "Voronoi_volume_A3": 11.7}, "guest_to_neighbours_A": {"N": [2.16, 2.2], "Ni": [2.34, 2.39, 2.5, 2.57, 2.57, 2.64], "Al": [2.63, 2.93, 2.95, 3.12, 3.13]}, "guest_Voronoi_volume_A3": 11.7, "largest_move_of_the_host_A": 0.12, "guest_Bader_charge_e": 1.54, "segregation_energy_eV": -0.84}}, {"form": "in place of Al, 2.9 Å from the plane", "such_places_per_nm2": 1.08, "r²SCAN": {"site_without_the_guest": {"neighbours": "7 Ni at a mean 2.44 Å and 6 Al at a mean 2.94 Å", "Voronoi_volume_A3": 12.8}, "guest_to_neighbours_A": {"Ni": [2.26, 2.39, 2.44, 2.49, 2.56, 2.58, 2.6], "Al": [2.84, 2.88, 2.94, 2.98, 3.02, 3.14]}, "guest_Voronoi_volume_A3": 13.4, "largest_move_of_the_host_A": 0.15, "guest_Bader_charge_e": 1.37, "segregation_energy_eV": -0.32}}, {"form": "in place of Al, 1.0 Å from the plane (the roomiest site)", "such_places_per_nm2": 1.08, "r²SCAN": {"site_without_the_guest": {"neighbours": "1 N at a mean 1.94 Å and 4 Ni at a mean 2.50 Å", "Voronoi_volume_A3": 15.8}, "guest_to_neighbours_A": {"N": [2.05], "Ni": [2.34, 2.44, 2.57, 2.58, 2.63]}, "guest_Voronoi_volume_A3": 15.2, "largest_move_of_the_host_A": 0.12, "guest_Bader_charge_e": 1.55, "segregation_energy_eV": -0.31}}, {"form": "in place of Al, 2.9 Å from the plane", "such_places_per_nm2": 1.08, "r²SCAN": {"site_without_the_guest": {"neighbours": "8 Ni at a mean 2.48 Å and 6 Al at a mean 2.89 Å", "Voronoi_volume_A3": 11.8}, "guest_to_neighbours_A": {"Ni": [2.33, 2.46, 2.48, 2.52, 2.52, 2.54, 2.56, 2.61], "Al": [2.87, 2.88, 2.89, 2.89, 2.91, 3.01]}, "guest_Voronoi_volume_A3": 12.1, "largest_move_of_the_host_A": 0.15, "guest_Bader_charge_e": 1.41, "segregation_energy_eV": -0.21}}, {"form": "in place of Al, 0.9 Å from the plane", "such_places_per_nm2": 1.08, "r²SCAN": {"site_without_the_guest": {"neighbours": "1 N at a mean 1.91 Å and 5 Ni at a mean 2.61 Å", "Voronoi_volume_A3": 14.9}, "guest_to_neighbours_A": {"N": [2.01], "Ni": [2.37, 2.49, 2.52, 2.65, 2.8], "Al": [2.68, 2.88, 2.89, 3.16, 3.22]}, "guest_Voronoi_volume_A3": 14.2, "largest_move_of_the_host_A": 0.14, "guest_Bader_charge_e": 1.51, "segregation_energy_eV": -0.21}}, {"form": "in place of Al, 0.8 Å from the plane", "such_places_per_nm2": 1.08, "r²SCAN": {"site_without_the_guest": {"neighbours": "1 N at a mean 1.88 Å and 6 Ni at a mean 2.57 Å", "Voronoi_volume_A3": 12.4}, "guest_to_neighbours_A": {"N": [1.92], "Ni": [2.46, 2.48, 2.53, 2.55, 2.61, 2.64]}, "guest_Voronoi_volume_A3": 12.3, "largest_move_of_the_host_A": 0.24, "guest_Bader_charge_e": 1.51, "segregation_energy_eV": -0.19}}], "lowest_form": {"segregation_energy_eV": {"r²SCAN": -0.84, "PBEsol": -0.74, "RPBE": -0.68}, "agreement": "The methods agree on the sign. In r²SCAN, PBEsol and RPBE the interface binds the guest. They span 0.16 eV, or 19% of the largest."}, "cohesion": {"method": "The cell is parted between its two materials by 13 Å of vacuum, with a dipole correction, and relaxed. The change in the work of separation is the guest's energy on the faces less that in its lowest form at the interface (Rice and Wang's measure), so a positive one strengthens it and a negative one embrittles it. This is ideal brittle parting, with no plasticity, and it matters only as far as the guest gathers there. r²SCAN relaxed 11 of the potential's forms on the faces. The two materials stay joined at the cell's second interface.", "lab_check": "This sort missed its lab check, of the sign of a guest's effect on adhesion. With the guest in the lowest form that counted on either face, r²SCAN (in some cases r²SCAN+rVV10) had the right sign in 12 of 13 cases where it lowers a measured adhesion, and in 6 of 11 where it raises one (3 of 11 before we found values on oxides' faces unsound, and stopped counting them). With the guest kept on the wire's face those were 9 of 13 and 9 of 11. Most of the measurements are loose, and a bare face can be far more reactive than a real one.", "doubts": ["Some of these results are doubtful; see the notes after them."], "with_the_guest_on_the_face_of_the_wire": {"form": "in place of Al, 2.1 Å beneath the outermost plane of the face of NiAl", "r²SCAN": {"site_without_the_guest": {"neighbours": "8 Ni at a mean 2.45 Å and 6 Al at a mean 2.89 Å", "Voronoi_volume_A3": 11.4}, "guest_to_neighbours_A": {"Ni": [2.25, 2.41, 2.49, 2.51, 2.51, 2.52, 2.52, 2.53], "Al": [2.83, 2.88, 2.91, 2.92, 2.92, 2.98]}, "guest_Voronoi_volume_A3": 11.7, "largest_move_of_the_host_A": 0.11, "guest_Bader_charge_e": 1.39, "change_in_work_function_eV": -0.03, "segregation_energy_eV": -0.3}, "change_in_work_of_separation_eV_per_guest": {"r²SCAN": 0.53, "PBEsol": 0.45, "RPBE": 0.41}}, "with_the_guest_on_the_face_of_the_other_material": {"form": "1.1 Å beyond the outermost plane of the face of AlN, with one Al site left empty on the other face", "r²SCAN": {"site_without_the_guest": {"neighbours": "6 Ni at a mean 2.50 Å and 4 Al at a mean 2.90 Å"}, "guest_to_neighbours_A": {"N": [1.85, 1.86, 1.88], "Al": [2.54, 2.56, 2.59]}, "largest_move_of_the_host_A": 0.34, "guest_Bader_charge_e": 1.89, "change_in_work_function_eV": -1.15}}, "notes_on_the_results": {"doubts": ["In r²SCAN, PBEsol and RPBE, on the faces, the cell without the guest is magnetic, and the guest can change its moments.", "The clean NiAl parts more easily within itself, so this isn't where the joint would break, and its own atoms may also gain by staying on the other face."]}}, "structure": {"about": "The lowest form at the interface, relaxed in r²SCAN, in Å, from the guest outwards. The interface is normal to z.", "cell": [[0.0, 8.099, 0.0], [-11.454, 0.0, 0.0], [0.233, -0.344, 24.457]], "atoms": "Ti 0.00 0.00 0.00; N -0.79 -1.22 1.59; N 1.18 0.93 1.60; Ni 1.50 1.76 -0.33; Ni -1.31 -1.97 -0.32; Ni -1.62 1.88 -0.24; Ni 1.70 -1.91 -0.23; Ni -1.51 0.02 -2.08; Al 0.99 -0.86 2.28; Ni 1.58 0.00 -2.12; Al 0.00 2.00 -2.14; Al 0.14 -2.00 -2.17; N -1.84 1.68 1.73; Al -0.13 2.16 2.24; Al -2.18 -0.06 2.25; Al -3.36 -0.02 -0.26; N 2.28 -2.02 1.65; Al 3.50 0.23 -0.36; Al -1.16 -2.99 2.22; Al 2.96 1.41 2.14; Al 0.12 3.98 -0.14; Al -2.88 -1.97 -2.18; Al 0.04 0.01 -4.14; Al 2.99 -1.99 -2.19; N -3.89 -0.51 1.52; Al -2.93 2.09 -2.18; Ni 3.06 2.00 -2.15; N 0.21 3.92 1.74; N 0.93 -0.83 4.13; N 4.28 0.19 1.42; N -0.11 2.12 4.14; N -2.20 -0.10 4.12; Al 3.15 3.48 -0.26; Ni -1.38 -4.00 -2.07; Ni 1.57 4.00 -2.04; Al 1.96 -3.73 2.25; Al 4.05 -1.59 2.06; Ni -1.37 -2.00 -4.16; Ni 1.48 2.02 -4.12; N -2.90 -3.49 1.67; Al -2.83 -3.92 -0.19; Ni -1.40 2.04 -4.16; Al -3.25 2.83 2.22; N 3.33 3.20 1.63; Ni 1.49 -2.02 -4.21; Al 1.27 0.93 4.69; Al -0.82 -1.27 4.71; Ni -4.38 0.13 -2.33; Ni 4.40 0.00 -2.47; Ni -4.45 2.40 -0.28; Al -2.82 0.02 -4.22; Al 2.87 0.03 -4.26; N 3.00 1.37 4.05; N -1.16 -3.02 4.12; Al -4.26 -2.27 2.12; Al -1.86 1.67 4.69; Al 2.33 -2.02 4.68; Al -5.37 0.65 2.03; N -4.99 2.41 1.64; Al 0.06 4.06 -4.13; N 4.06 -1.58 4.00; N 1.98 -3.78 4.14; N -3.24 2.84 4.11; Al 0.22 3.88 4.69; Al -3.96 -0.54 4.64; Ni -4.33 -3.94 -2.16; Ni 4.40 -3.90 -2.11; Ni -4.22 -2.04 -4.23; N -4.29 -2.29 4.04; N 5.48 -2.81 1.50; Al 5.59 2.06 -2.15; Ni -4.28 2.06 -4.22; Al 4.39 0.17 4.61; Ni -1.37 0.01 -6.22; Ni 4.31 -2.03 -4.26; Al -5.67 -1.88 -2.29; Ni 1.45 0.00 -6.25; Ni 4.35 2.01 -4.27; Al 2.92 4.01 -4.12; Al -2.80 4.07 -4.17; Al 0.06 2.03 -6.18; Al -2.92 -3.49 4.65; Al 0.03 -2.02 -6.22; Al 3.35 3.13 4.68; Al 5.10 3.57 2.22; N -5.34 0.62 3.99; Al -5.69 -3.55 -0.23; N 1.26 0.94 6.57; N -0.82 -1.25 6.60; N -1.88 1.69 6.58; Al -2.80 2.03 -6.21; Al -2.79 -2.03 -6.23; Al -5.66 0.00 -4.38; Al 2.89 2.03 -6.24; Al 2.89 -2.02 -6.25; Al -4.99 2.37 4.64; N 2.31 -1.99 6.58; Al 0.93 -0.81 7.19; N 5.09 3.58 4.10; Al -0.13 2.13 7.15; Al -2.21 -0.06 7.17; Ni -1.36 4.04 -6.20; Ni 1.47 4.06 -6.18; Ni -4.21 0.00 -6.30; Ni 4.31 -0.01 -6.30; Al 5.42 -2.75 4.64; N 0.22 3.90 6.59; N -3.95 -0.52 6.54; Al -1.18 -3.01 7.13; Al 3.01 1.38 7.12; N 4.38 0.20 6.52; N -2.92 -3.47 6.55; N 3.35 3.15 6.57; Al -5.69 4.07 -4.22; Al 0.04 0.00 -8.25; Al 1.98 -3.75 7.15; Al -3.25 2.87 7.16; Al 4.05 -1.55 7.17; Ni -4.23 4.03 -6.21; Ni 4.31 4.06 -6.20; N -4.99 2.41 6.55; Ni -1.38 2.03 -8.23; Al -4.30 -2.28 7.11; Ni 1.46 -2.03 -8.27; Ni 1.47 2.02 -8.27; Ni -1.39 -2.03 -8.29; Al -5.66 -2.03 -6.26; Al -5.69 2.03 -6.26; Al -2.80 0.00 -8.27; Al 2.90 0.00 -8.27; N 5.41 -2.73 6.54; Al -5.33 0.66 7.13; Al 0.05 4.05 -8.23; N 0.93 -0.83 9.10; N -0.13 2.11 9.04; N -2.21 -0.09 9.08; Ni -4.24 2.03 -8.24; Al 5.10 3.61 7.15; Ni -4.23 -2.02 -8.30; Ni 4.35 -2.03 -8.25; Ni 4.34 2.02 -8.29; N 3.00 1.35 9.00; N -1.17 -3.04 9.01; Al -2.81 4.05 -8.22; Al 2.90 4.04 -8.23; Al -0.83 -1.31 9.67; Al 1.26 0.96 9.70; N 1.99 -3.79 9.05; Al -5.67 0.00 -8.27; N -3.24 2.86 9.07; Al -1.87 1.67 9.74; N 4.05 -1.56 9.08; Al 2.32 -2.04 9.75; N -4.31 -2.31 9.00; Al 0.22 3.88 9.54; Ni -1.40 0.02 -10.25; Ni 1.47 -0.01 -10.25; Al -3.96 -0.58 9.61; Al 0.04 2.03 -10.29; N -5.32 0.62 9.02; Al 0.02 -2.02 -10.31; Al 4.39 0.22 9.65; Al -2.92 -3.45 9.62; Al 3.37 3.07 9.62; Al -5.68 4.05 -8.22; Al -2.83 2.02 -10.28; Al 2.93 -2.03 -10.28; Al 2.92 2.01 -10.32; Al -2.83 -2.02 -10.36; N 5.12 3.58 9.07; Ni -1.41 4.05 -10.25; Ni 1.49 4.05 -10.24; Ni -4.24 0.02 -10.28; Al -4.97 2.34 9.71; Ni 4.36 -0.03 -10.28; Al 5.43 -2.75 9.72; Ni -4.25 4.03 -10.21; Ni 4.37 4.04 -10.22; Al -5.64 -2.03 -10.32; Al -5.69 2.01 -10.32; Al 0.28 -0.34 12.18; Ni -1.15 -2.35 12.02; Ni 1.69 1.66 12.11; Ni -1.21 1.69 12.18; Al -2.56 -0.33 12.14; Ni 1.75 -2.37 12.20; Al 3.12 -0.37 12.19; Ni -3.99 -2.36 11.90; Al 0.05 4.04 -12.20; Ni -4.06 1.68 12.13; Ni 4.56 1.63 11.98; Al -2.60 3.69 12.21; Al 2.92 4.05 -12.21; Ni 4.63 -2.40 12.16; Al -5.44 -0.36 12.16; Al -5.44 3.70 12.20"}, "run_times": ["relaxations with the learned potential PET-MAD, which propose the guest's sites, 3 runs (128 to 196 atoms): 47 to 287 s each on 16 vCPUs (AMD EPYC, Intel Xeon).", "r²SCAN relaxation, 10 runs (128 to 196 atoms): 128 to 846 s each on 8 vCPUs (AMD EPYC, Intel Xeon).", "r²SCAN single point, with a search for lower electronic states, in the DFT code (128 atoms): 36 s on one H200.", "r²SCAN single point, with a search for lower electronic states, in the DFT code, 7 runs (128 to 196 atoms): 369 to 1,041 s each on 16 vCPUs (AMD EPYC, Intel Xeon, Intel Xeon 6975P-C).", "PBEsol stresses of the perfect crystal, for its lattice, in the DFT code (2 atoms): 5 s on 16 vCPUs (AMD EPYC).", "PBEsol single point, with a search for lower electronic states, in the DFT code, 2 runs (128 to 196 atoms): 141 to 415 s each on 16 vCPUs (Intel Xeon).", "PBEsol single point, with a search for lower electronic states, in the DFT code (128 atoms): 19 s on one H200.", "RPBE stresses of the perfect crystal, for its lattice, in the DFT code (2 atoms): 7 s on 16 vCPUs (AMD EPYC).", "RPBE single point, with a search for lower electronic states, in the DFT code, 2 runs (128 to 196 atoms): 188 to 391 s each on 16 vCPUs (Intel Xeon).", "RPBE single point, with a search for lower electronic states, in the DFT code, 5 runs (128 to 196 atoms): 23 to 117 s each on one H100.", "r²SCAN single point, with a search for lower electronic states, in the DFT code, 4 runs (196 atoms): 52 to 185 s each on one H100.", "PBEsol single point, with a search for lower electronic states, in the DFT code, 4 runs (196 atoms): 24 to 121 s each on one H100.", "r²SCAN relaxation, 11 runs (196 atoms): 31 to 51 s each on one H100.", "r²SCAN relaxation, 2 runs (196 atoms): 1,177 to 1,418 s each on 16 vCPUs (Intel Xeon)."]}